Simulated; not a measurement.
{"formula": "HgTl4OSe", "space_group": "P2_1/m", "property": "relaxed structure and formation energy", "method": {"name": "r²SCAN+rVV10", "program": "our DFT code"}, "notes": ["The values with spin–orbit coupling rest on a further run, with no atom moved. All the others leave it out. In our tests on six compounds, our DFT code and VASP differed by 0.01 eV per atom on average in the coupling's effect on the formation energy.", "The hull is built from a list of measured and predicted phases of these elements, in the same method. Most of those were relaxed by a learned potential and then loosely by DFT, which in a few left the potential's cell as it was.", "Without spin–orbit coupling, which lowers free atoms of Tl, Pb, Bi and Po, the cohesive energy is too high.", "A label such as Tl1 counts that element's sites, in the structure's order.", "Our list of phases has no other structure of this formula, so none was compared.", "Without spin–orbit coupling, a narrow gap in r²SCAN+rVV10 of a compound of Sb, Te, Hg or Tl can be too wide as well as too narrow."], "caution": "Some of these results are doubtful; see the notes after them.", "structure": {"cell": {"a": 6.743, "b": 6.843, "c": 8.899, "beta": 109.37}, "sites": [["Hg", "2e", 0.2647, 0.25, 0.0976], ["Tl", "2e", 0.5772, 0.25, 0.8543], ["Tl", "2e", 0.6332, 0.25, 0.445], ["Tl", "4f", 0.0599, -0.0026, 0.7587], ["O", "2e", 0.8097, 0.25, 0.72], ["Se", "2e", 0.2167, 0.25, 0.5224]], "relaxed_in": "r²SCAN+rVV10", "before_relaxation": {"source": "a calculated one from the Alexandria database", "space_group": "P2_1/m", "cell": {"a": 7.026, "b": 7.131, "c": 9.504, "beta": 108.96}, "sites": [["Hg", "2e", 0.25, 0.25, 0.0798], ["Tl", "2e", 0.5701, 0.25, 0.8279], ["Tl", "2e", 0.6182, 0.25, 0.4409], ["Tl", "4f", 0.0416, 0.0007, 0.7362], ["O", "2e", 0.7979, 0.25, 0.6995], ["Se", "2e", 0.2193, 0.25, 0.5248]]}}, "values": {"formation_energy_eV_per_atom": -0.435, "energy_above_hull_meV_per_atom": 39, "cohesive_energy_eV_per_atom": 2.68, "band_gap_eV": 0.64, "gap_is_direct": false, "least_direct_gap_eV": 0.85, "density_g_per_cm3": 9.54, "volume_Å3_per_atom": 27.67, "magnetic_order": "none", "formation_energy_with_spin_orbit_eV_per_atom": -0.368, "band_gap_with_spin_orbit_eV": 0.59, "least_direct_gap_with_spin_orbit_eV": 0.77, "dimensions_of_bonding": 3, "is_polar": false, "nearest_neighbours_Å": {"Tl–O": 2.26, "Tl–Se": 3.08, "Hg–Tl": 3.26}, "neighbours": {"Hg": "8 Tl at 3.26 to 3.57 Å", "Tl1": "1 O at 2.26 Å, 1 Se at 3.14 Å and 3 Hg (1 at 3.49 and 2 at 3.57 Å)", "Tl2": "1 O at 2.34 Å, 3 Se (1 at 3.11 and 2 at 3.55 Å) and 1 Hg at 3.26 Å [TlOSe₃, all to one side, with angles of 83, 87, 104 and 149°; 1 more Se at 3.76 Å]", "Tl3": "1 O at 2.36 Å, 2 Se at 3.08 and 3.16 Å and 2 Hg at 3.34 and 3.35 Å [TlOSe₂, with angles of 83, 90 and 94°]", "O": "4 Tl (1 at 2.26, 1 at 2.34 and 2 at 2.36 Å) [OTl₄ tetrahedron, angles 94 to 121°]", "Se": "8 Tl (6 at 3.08 to 3.16 and 2 at 3.55 Å)"}, "shortest_distances_of_other_pairs_Å": {"Tl–Tl": 3.39}, "lowest_mixture_of_other_formulas": [{"formula": "Tl2O", "space_group": "R-3m", "share_of_atoms": 0.429, "formation_energy_eV_per_atom": -0.68, "structure_is_from": "the Materials Project"}, {"formula": "Tl2Se", "space_group": "P3", "share_of_atoms": 0.429, "formation_energy_eV_per_atom": -0.424, "structure_is_by_analogy": true}, {"formula": "Hg", "share_of_atoms": 0.143}], "energy_above_that_mixture_meV_per_atom": 39}, "notes_on_the_results": {"notes": ["DFT reaches this structure both by itself and after a learned potential has taken the relaxation's first steps. No distortion of lower symmetry was looked for, except any that an order of spins or orbitals brings, so the crystal may be unstable against one.", "With a gap as narrow as this crystal's, r²SCAN+rVV10 can put the wrong valley lowest, as it does in Ge.", "Through its 1 O and 1 Se, Tl1 shares an edge with 1 Tl, and corners with 8 Tl (Tl–Se/O–Tl 73 to 147°). Through its 1 O and 3 Se, Tl2 shares edges with 5 Tl, and corners with 14 Tl (Tl–Se–Tl 64 to 149°). Through its 1 O and 2 Se, Tl3 shares edges with 3 Tl, and corners with 11 Tl (Tl–Se/O–Tl 64 to 147°). That count leaves out Hg.", "The formation energy is relative to solid Hg, hcp Tl, O₂ molecules and trigonal Se.", "No moments survive from a start with parallel spins.", "The band gap is indirect, from a point near k = (0.5, 0.19, −0.5) to Γ. The least direct gap lies at a point near k = (0.38, 0, −0.6). Here k is in the reciprocal axes of the conventional cell."], "on_the_method": {"known_error": "On compounds with a large volume per atom in our tests, it missed measured formation enthalpies by 0.06 eV per atom and volumes by 1.7% on average. Its competing phases and elements may have used any of our builds. Put on one zero, their energies agreed within 0.13 meV per atom in nine of ten, but about one magnetic run in fifty ended in another state."}}, "run_times": {"relaxation_and_ground_state": ["The learned potential PET-MAD, first guess at the structure, which DFT may not use (14 atoms): 15 s on 4 vCPUs (AMD EPYC).", "Our DFT code, r²SCAN+rVV10 single point, 3 runs (14 atoms): from 18 s (30 k-points) to 38 s (24 k-points, spin-polarised) on 4 vCPUs (Intel Xeon), summing to 92 s.", "Our DFT code, r²SCAN+rVV10 single point, 2 runs (14 atoms, 128 k-points): 13 to 20 s each on 16 vCPUs (Intel Xeon).", "Our DFT code, r²SCAN+rVV10 relaxation, 4 runs (14 atoms): from 13 s (96 k-points, 2 steps) to 34 s (54 k-points, 9 steps) on 16 vCPUs (Intel Xeon), summing to 85 s.", "Our DFT code, r²SCAN+rVV10 single point with band energies, 4 runs (14 atoms, 60 k-points): from 15 s (bands at 35 k-points) to 27 s (bands at 126 k-points) on 16 vCPUs (Intel Xeon), summing to 86 s.", "Our DFT code, r²SCAN+rVV10+SOC single point with band energies (14 atoms, 30 k-points, bands at 17 k-points): 50 s on 16 vCPUs (Intel Xeon).", "Together these used 75 vCPU-minutes."]}}